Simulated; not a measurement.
{"formula": "Sr2HfVO6", "space_group": "C2/m", "property": "dielectric response", "method": {"name": "r²SCAN+U (U = 1 eV on V) finite displacements for the vibrations and the Born charges, by forces and Berry phases, and HSE06 perturbation theory for the electronic permittivity, at 0 K, in its magnetic order and averaged over that order's domains", "program": "dft", "known_error": "In our tests of this method on magnetic insulators in which HSE06 gave a value, most of them with a U, the electronic permittivity was typically 5% from the measured one (12 crystals, whose mean errors reached 10%), and the static one typically 7% (15, many measured at room temperature, whose mean errors reached 21%)."}, "notes": ["Perturbation theory here doesn't take r²SCAN with spin, so the electronic permittivity is HSE06's, on the same structure.", "The indices and the reflectance, at normal incidence, hold well below the gap and above the vibrations, and the polarisability is by Clausius and Mossotti's relation. A single permittivity is a mean over directions, and the single index and the reflectance follow from the mean electronic permittivity. The principal indices are listed lowest first, and the birefringence is their spread.", "Tensors have x along a and y in the plane of a and b, and a Born tensor is that of the atom at its site's listed position, with a row for each direction of the field. An element's sites are numbered in the structure's order.", "The listed frequencies are harmonic, at Γ and transverse, with each degenerate set given once. Stability away from Γ wasn't calculated.", "The values leave out spin–orbit coupling.", "The remaining notes are on the crystal's structure and ground state.", "r²SCAN+U can choose the wrong magnetic order, or give one to a crystal that really has none.", "A U can give moments to a compound with one d electron that really has none, as it does the metal SrVO₃, and VO₂, whose ions really pair."], "caution": "Some of these results are doubtful; see the notes after them.", "structure": {"cell": {"a": 7.81, "b": 8.077, "c": 5.576, "beta": 134.39}, "sites": [["Sr", "4g", 0, 0.2492, 0], ["Hf", "2c", 0, 0, 0.5], ["V", "2d", 0, 0.5, 0.5], ["O", "4h", 0, 0.2549, 0.5], ["O", "4i", 0.2183, 0, 0.0109], ["O", "4i", 0.3004, 0, 0.5739]], "relaxed_in": "r²SCAN+U (U = 1 eV on V)", "starting_structure": "a calculated one from the Alexandria database"}, "values": {"static_permittivity": 47.2, "electronic_permittivity": 4.63, "ionic_permittivity": 42.6, "refractive_index": 2.15, "principal_refractive_indices": [2.125, 2.134, 2.192], "birefringence": 0.067, "reflectance_below_the_gap": 0.133, "electronic_polarisability_Å3_per_formula_unit": 16.4, "static_permittivity_tensor": [[74.5, 0, -2.4], [0, 31.0, 0], [-2.4, 0, 36.2]], "electronic_permittivity_tensor": [[4.8, 0, -0.04], [0, 4.55, 0], [-0.04, 0, 4.52]], "born_charges_e": [{"site": "Sr", "mean": 2.52, "tensor": [[2.51, 0, -0.04], [0, 2.59, 0], [0, 0, 2.46]]}, {"site": "Hf", "mean": 6.39, "tensor": [[6.59, 0, 0.43], [0, 6.29, 0], [-0.49, 0, 6.29]]}, {"site": "V", "mean": 6.02, "tensor": [[7.05, 0, -0.51], [0, 5.43, 0], [0.1, 0, 5.58]]}, {"site": "O1", "mean": -2.82, "tensor": [[-1.93, 0, 0.05], [0, -4.79, 0], [0.06, 0, -1.73]]}, {"site": "O2", "mean": -2.84, "tensor": [[-1.95, 0, -0.11], [0, -1.78, 0], [0, 0, -4.8]]}, {"site": "O3", "mean": -3.06, "tensor": [[-5.45, 0, 0.14], [0, -1.88, 0], [0.13, 0, -1.86]]}], "infrared_active_frequencies_cm-1": [124, 134, 155, 161, 203, 219, 249, 264, 282, 351, 352, 374, 536, 545, 546], "permittivity_that_each_adds": [9.67, 2.92, 1.07, 11.7, 5.95, 6.1, 0.14, 0.34, 0.09, 1.06, 0.99, 0.75, 0.56, 0.52, 0.76], "other_optical_frequencies_cm-1": [25, 58, 137, 139, 143, 179, 401, 407, 416, 541, 583, 831], "highest_polar_longitudinal_frequency_cm-1": 801}, "ground_state": {"method": "r²SCAN+U", "program": "dft", "energy_above_hull_meV_per_atom": 22, "magnetic_order": "antiferromagnetic"}, "notes_on_the_results": {"notes": ["Of the 42.6 that the ions add to the mean permittivity, 11.7 comes from the vibration at 161 cm⁻¹ (kinetic energy 44% O and 41% Hf), 9.67 from that at 124 cm⁻¹ (57% Sr and 35% O) and 6.10 from that at 219 cm⁻¹ (75% O and 24% Hf). The polar vibrations' mean frequency, weighted by what each adds and taken over inverse squares, is 164 cm⁻¹.", "The lowest optical vibration's kinetic energy is 94% O, and the highest one's 100% O.", "The lowest vibration at Γ, at 25 cm⁻¹, is too near zero to tell whether the crystal would distort.", "Where the gap without exact exchange is narrow or closed, as it is here, HSE06's electronic permittivity can be far off.", "The structure's symmetry forbids piezoelectricity.", "For comparison, the crystal was relaxed again and calculated wholly in PBEsol, with a U of 2.4 eV on V. Its volume there is 1.3% smaller. Its gap on the k-mesh is then 0.87 eV. That gives a mean electronic permittivity of 5.67 and a static one of 47.0, with the lowest vibration at 15 cm⁻¹. That relaxation, and any run in PBEsol with phonons or Berry phases, count in this record's times, but not in its values.", "The remaining notes are on the crystal's structure and ground state.", "The crystal's relaxation began in space group P-1 with 10 atoms in the primitive cell, and ended within 0.03 Å of the higher symmetry of space group C2/m."]}, "run_times": {"this_property": ["r²SCAN+U finite-difference Γ-point phonons with their ground state (20 atoms, 96 k-points, spin-polarised): 25 min on 16 vCPUs (AMD EPYC).", "r²SCAN+U single point with Berry-phase polarisation, 31 runs (20 atoms, 245 k-points, spin-polarised): 65 s to 2.6 min each on 16 vCPUs, summing to 49 min.", "HSE06 single point (20 atoms, 36 k-points, spin-polarised): 33 min on 16 vCPUs (AMD EPYC).", "HSE06 DFPT permittivity and Born charges with their ground state (20 atoms, 36 k-points, further k-points of its own for the field's response, spin-polarised): 11 min on 32 vCPUs (AMD EPYC).", "PBEsol+U single point, 4 runs (20 atoms, spin-polarised): from 8 s (30 k-points, light settings) to 25 s (36 k-points) on 4 vCPUs (AMD EPYC), summing to 61 s.", "PBEsol+U single point, 2 runs (20 atoms, spin-polarised): 9 s (150 k-points) and 22 s (240 k-points) on 16 vCPUs (AMD EPYC).", "PBEsol+U search for the lowest filling of the orbitals, 2 runs (20 atoms, spin-polarised, light settings): 7 s (16 k-points) and 1.8 min (12 k-points) on 4 vCPUs (AMD EPYC).", "PBEsol+U relaxation (20 atoms, 72 k-points, spin-polarised, 9 steps): 75 s on 16 vCPUs (AMD EPYC).", "PBEsol+U single point with band energies, 3 runs (20 atoms, 150 k-points, spin-polarised): from 17 s (bands at 50 k-points) to 29 s (bands at 162 k-points) on 16 vCPUs (AMD EPYC), summing to 63 s.", "PBEsol+U DFPT Γ-point phonons, permittivity and Born charges with their ground state (20 atoms, 96 k-points, further k-points of its own for the field's response, spin-polarised): 4.7 min on 16 vCPUs (AMD EPYC).", "Together these used 36 vCPU-hours."]}}